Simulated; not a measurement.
{"formula": "V4MnGa", "space_group": "P4/mmm", "property": "optical response and colour of a metal", "method": {"name": "r²SCAN", "program": "dft", "known_error": "In our tests on 21 metals, its reflectance near 633 nm missed the measured one by 4 percentage points in the median, but by 19 to 28 in copper, TiN and AuAl₂, and in an earlier test by 38 in VN."}, "notes": ["The spectrum is that of independent particles, without local fields or spin–orbit coupling. The free electrons' damping isn't calculated, but taken as 0.1 eV. The transitions between bands are smeared by 0.1 eV, and their lifetimes, which would smooth peaks and dips, are left out.", "A reflectance is a flat surface's at normal incidence, and the colour is that of its mirror reflection in daylight. They and ε are means over polarisations. The film is free-standing and has that mean ε, and the sunlight is AM1.5G. The sphere is far smaller than the wavelength, and a value for a range is a mean over photon energy. The dip is the lowest clear local minimum from 390 to 750 nm, and its place is only rough.", "These are the figures of the magnetic order that is given, and can change much with that order. The plasma energy and colour can be far off if the moments are false.", "The lowest plasmon is taken as the first energy at which ε₁ rises through zero with an ε₂ under 2, or under 5 if that zero is sharp. The strongest peak of energy loss can lie far higher. Over 8 eV ε₁ often grazes zero, so the plasmon can be many eV wide, and another zero could have counted. Its energy hasn't been tested against measurement.", "The remaining notes are on the crystal's structure and ground state.", "r²SCAN can give a metal moments that are too large, or that the real one lacks, and can choose the wrong order.", "r²SCAN's large moments on V made several metals' volumes over 5% too large in our tests."], "structure": {"cell": {"a": 3.1, "c": 8.646}, "sites": [["V", "2g", 0, 0, 0.3337], ["V", "2h", 0.5, 0.5, 0.1745], ["Mn", "1a", 0, 0, 0], ["Ga", "1d", 0.5, 0.5, 0.5]], "relaxed_in": "r²SCAN", "starting_structure": "a calculated one from the Open Quantum Materials Database"}, "values": {"unscreened_plasma_energy_of_free_electrons_eV": 2.29, "least_unscreened_plasma_energy_over_polarisations_eV": 1.34, "polarisation_of_plasmon_and_onset": "across c", "lowest_plasmon_eV": 17.98, "interband_onset_eV": null, "reflectance_percent": {"450 nm": 54, "550 nm": 54, "633 nm": 54, "650 nm": 54}, "permittivity_at_633_nm": {"ε1": 9.2, "ε2": 26}, "dip_in_reflectance": {"wavelength_nm": 460, "reflectance_percent": 53}, "interband_ε2": {"0.5 eV": 41, "0.75 eV": 37, "1 eV": 34, "1.25 eV": 32, "1.5 eV": 31, "2 eV": 26, "3 eV": 24, "5 eV": 9.1}, "colour_CIELAB": {"L*": 79, "a*": 0, "b*": 0, "C*": 0}, "sunlight_absorbed_by_an_opaque_piece_percent": 44, "daylight_through_a_10_nm_film_percent": 16, "width_of_hyperbolic_range_eV": 0.0, "absorption_of_a_small_sphere_in_water_um2_per_um3": {"400 to 700 nm": 9.4, "700 to 1350 nm": 3.7}, "mean_interband_ε2_from_800_to_2500_nm": 34}, "ground_state": {"method": "r²SCAN", "program": "dft", "energy_above_hull_meV_per_atom": 94, "magnetic_order": "antiferromagnetic"}, "notes_on_the_results": {"notes": ["The free electrons' plasma energy is 2.29 eV (2.6 across c and 1.3 along c). The plasmon is given for light polarised across c, where the crystal conducts best. That polarisation's ε₁ first rises through zero at 0.45 eV, but with an ε₂ of 56 that is too damped to count as a plasmon. The lowest zero that is sharp, or has little loss, is the plasmon at 17.98 eV.", "For light polarised across c, the ε₂ of the transitions between bands is already over 1 at 0.3 eV, the lowest energy that is looked at, so no onset is given. A clear window, in which it stays under 1 just above the plasmon, is looked for only where the plasmon lies under 5 eV.", "At 633 nm, depending on the polarisation, it reflects 53% across c and 57% along c, a contrast of 4 points.", "The absorption of a small sphere of it in water has no strong, clear peak between 0.5 and 5 eV, but rises to 55 μm² per μm³ by 5 eV. The sphere's plasmon needs ε₁ near −3.5 and a small ε₂.", "From 2.92 eV to 3.11 eV, ε₁ is negative for one polarisation and positive for another, and that is the widest of several such stretches. But to count as hyperbolic it has to be larger in size than ε₂ in both, and no such range is 0.05 eV wide. Within that stretch it comes nearest at 3.04 eV, where ε is −1.8 + 23i across c and 1.7 + 23i along c."]}, "run_times": {"this_property": ["r²SCAN single point with independent-particle optics (12 atoms, 512 k-points, 128-point k-mesh for the optics, 184 bands, k·p interpolation between the k-points, spin-polarised): 52 s on 16 vCPUs (AMD EPYC)."]}}